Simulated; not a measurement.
{"conductor": "TaP (TaAs type)", "space_group": "I4_1md (109)", "shape": "a free-standing (001) film whose faces are the two unlike sides of one cut, with the upper ending in Ta", "atoms_in_the_bare_cut's_repeat": "Ta2P2", "cover_on_the_upper_face": "O", "nominal_thickness_nm_at_r²SCAN's_lattice": 0.57, "series": ["The (001) films of TaP (TaAs type) whose faces are the two unlike sides of one cut, with the upper ending in Ta, with O on the upper face", "Covers on the 0.57 nm (001) film of TaP (TaAs type) whose faces are the two unlike sides of one cut, with the upper ending in Ta"], "about": "The ballistic conductance counts the channels that are open along the current, with the atoms at rest. It's the most that this perfect periodic structure could pass, with ideal contacts, and isn't a resistivity: a real line conducts far less once it's longer than a mean free path, and roughness can scatter its surface's states most.", "method": "Plane-wave PAW DFT in VASP, in r²SCAN, PBEsol, RPBE and PBEsol+SOC, at 450 eV, with the datasets O, P and Ta_pv, about 13 Å of vacuum and no dipole correction. The structure is r²SCAN's, and in PBEsol and RPBE it's scaled evenly to that method's own bulk volume, without being relaxed again. PBEsol+SOC adds spin–orbit coupling to PBEsol's converged potential, without further self-consistency. The self-consistent run, which gives the work function, has a Gaussian smearing of 0.06 eV, and k-points that span 60 Å or more. In its fixed potential we took the bands and their slopes at 1140 k-points in r²SCAN, on a mesh that is 3 times as fine near the Fermi level. Our own script then continued each level linearly across its cell of that mesh, found the chemical potential at 300 K, and averaged the number of open channels over the electrons' energies. The bulk's values are calculated likewise, along the same direction, with our tests' finer mesh and shorter step, which may still leave them a few per cent too high. The nominal thickness is that of a layer that holds the conductor's atoms at the bulk's mean volume for an atom. The adsorption energy is over the bare film and half of a molecule of O2, at 0 K and with no zero-point energy, so a negative one binds. 1 fΩ m² is 10⁻¹⁵ Ω m², and one quantum is 77.5 µS.", "structure_found_by": "It's a flat cut through the crystal. It keeps r²SCAN's bulk lattice along its plane, in the shortest repeat. PBEsol relaxed all its atoms, both as cut and from a shaken start with no symmetry. The shaken one ended no lower, to within 4 meV, so r²SCAN then relaxed the other. Longer repeats and other packings weren't searched, so it needn't be the lowest form, and a real film might reconstruct or break up. One O atom in each repeat was then set on the upper face at 6 places in turn, and the whole film was shaken and relaxed in PBEsol. Those ended up to 0.92 eV apart, and r²SCAN relaxed the lowest, in any symmetry that it nearly had and that cost it no energy. Other coverages, other orders and starts beneath the face weren't tried. The cover has one atom in each repeat of the bare film, or 9.0 per nm². It's perfectly ordered, so it changes the bands but scatters nothing. Its atoms lie 3.3 Å apart, in rows that are 3.3 Å apart and run at 0° to [100] and 90° to [010]. r²SCAN's relaxation has 0.1 eV of smearing, and k-points that span 40 Å or more. With those it also tried a start with parallel moments and one with mixed signs. No moment of 0.1 μB stayed that lowers the cell by 3 meV, so the final runs start with no spin. The bare film, with which it's compared, is magnetic.", "tests": "Our sums gave free electrons' exact conductance within 1% in one, two and three dimensions, but they can miscount at a node or a small gap, usually upwards, unless the mesh there is very fine. Several metals' bulk conductances are within about 1% of those that a second code, our DFT code, gave by another method, and CoSi's and CuAl2's within 3%. A finer mesh moved most tested bulks' by at most about 1%. In seven films, of Cu, Ru, Mo, NiAl, MoP, CoSi and NbAs, a cutoff of 600 eV, 5 Å more vacuum, denser k-points or a finer mesh for the bands moved r²SCAN's conductance by at most 1.1%, its excess energy by 0.4% and its work function by 0.03 eV (0.7%). ", "lab_check": "The conductance hasn't been checked against measurements. The work functions missed our check, on 24 clean faces of ten elements, in films of 1.5 nm or more, against Derry, Kern and Worth's recommended values (as arXiv:1902.07811 quotes them). On average r²SCAN's were 0.28 eV (5.9%) off, PBEsol's 0.20 eV (4.2%) and RPBE's 0.41 eV (8.7%), mostly too low, where our mark was 5%. Their changes between faces were 38 to 43% off, against a mark of 35%, though about 89% had the right sign.", "doubts": ["Some of these results are doubtful; see the notes after them."], "results": {"r²SCAN": {"ballistic_conductance_along": {"[100]": {"in_quanta_of_2e2_over_h_per_nm_of_width": 2.83, "per_area_of_the_cross_section_per_fOhm_m2": 0.384, "the_bulk's_per_fOhm_m2": 0.0484, "over_the_bulk's": 7.95, "over_the_bare_film's": 1.05, "quanta_with_the_chemical_potential_shifted_by_eV": {"-0.2": 2.88, "-0.1": 2.79, "+0.1": 2.95, "+0.2": 3.07}, "conductivity_over_the_bulk's_if_all_states_had_one_lifetime": 7.2}, "[010]": {"in_quanta_of_2e2_over_h_per_nm_of_width": 3.89, "per_area_of_the_cross_section_per_fOhm_m2": 0.529, "the_bulk's_per_fOhm_m2": 0.0484, "over_the_bulk's": 10.9, "over_the_bare_film's": 1.35, "quanta_with_the_chemical_potential_shifted_by_eV": {"-0.2": 2.88, "-0.1": 3.5, "+0.1": 4.08, "+0.2": 4.15}, "conductivity_over_the_bulk's_if_all_states_had_one_lifetime": 11.2}}, "density_of_states_at_the_chemical_potential_per_eV_and_atom_of_the_conductor": 0.284, "the_bulk's_density_of_states": 0.0328, "mean_of_the_two_faces'_work_functions_eV": 5.39, "adsorption_energy_eV_per_atom": -4.79}, "PBEsol": {"lengths_scaled_by": 0.994, "ballistic_conductance_along": {"[100]": {"in_quanta_of_2e2_over_h_per_nm_of_width": 3.02, "per_area_of_the_cross_section_per_fOhm_m2": 0.413, "the_bulk's_per_fOhm_m2": 0.0482, "over_the_bulk's": 8.57, "over_the_bare_film's": 0.556, "quanta_with_the_chemical_potential_shifted_by_eV": {"-0.2": 3.11, "-0.1": 2.94, "+0.1": 3.14, "+0.2": 3.27}, "conductivity_over_the_bulk's_if_all_states_had_one_lifetime": 7.2}, "[010]": {"in_quanta_of_2e2_over_h_per_nm_of_width": 4.22, "per_area_of_the_cross_section_per_fOhm_m2": 0.577, "the_bulk's_per_fOhm_m2": 0.0482, "over_the_bulk's": 12.0, "over_the_bare_film's": 0.863, "quanta_with_the_chemical_potential_shifted_by_eV": {"-0.2": 3.32, "-0.1": 4.14, "+0.1": 4.31, "+0.2": 4.33}, "conductivity_over_the_bulk's_if_all_states_had_one_lifetime": 13.0}}, "density_of_states_at_the_chemical_potential_per_eV_and_atom_of_the_conductor": 0.318, "the_bulk's_density_of_states": 0.0335, "mean_of_the_two_faces'_work_functions_eV": 5.33, "adsorption_energy_eV_per_atom": -4.74}, "RPBE": {"lengths_scaled_by": 1.0073, "ballistic_conductance_along": {"[100]": {"in_quanta_of_2e2_over_h_per_nm_of_width": 2.91, "per_area_of_the_cross_section_per_fOhm_m2": 0.393, "the_bulk's_per_fOhm_m2": 0.0478, "over_the_bulk's": 8.22, "over_the_bare_film's": 0.578, "quanta_with_the_chemical_potential_shifted_by_eV": {"-0.2": 2.91, "-0.1": 2.84, "+0.1": 3.03, "+0.2": 3.16}, "conductivity_over_the_bulk's_if_all_states_had_one_lifetime": 7.33}, "[010]": {"in_quanta_of_2e2_over_h_per_nm_of_width": 4.03, "per_area_of_the_cross_section_per_fOhm_m2": 0.544, "the_bulk's_per_fOhm_m2": 0.0478, "over_the_bulk's": 11.4, "over_the_bare_film's": 0.814, "quanta_with_the_chemical_potential_shifted_by_eV": {"-0.2": 3.17, "-0.1": 3.71, "+0.1": 4.19, "+0.2": 4.19}, "conductivity_over_the_bulk's_if_all_states_had_one_lifetime": 12.2}}, "density_of_states_at_the_chemical_potential_per_eV_and_atom_of_the_conductor": 0.316, "the_bulk's_density_of_states": 0.036, "mean_of_the_two_faces'_work_functions_eV": 5.19, "adsorption_energy_eV_per_atom": -4.33}, "PBEsol+SOC": {"lengths_scaled_by": 0.994, "ballistic_conductance_along": {"[100]": {"in_quanta_of_2e2_over_h_per_nm_of_width": 3.03, "per_area_of_the_cross_section_per_fOhm_m2": 0.414, "the_bulk's_per_fOhm_m2": 0.0333, "over_the_bulk's": 12.4, "quanta_with_the_chemical_potential_shifted_by_eV": {"-0.2": 2.92, "-0.1": 2.86, "+0.1": 3.12, "+0.2": 3.21}, "conductivity_over_the_bulk's_if_all_states_had_one_lifetime": 13.3}, "[010]": {"in_quanta_of_2e2_over_h_per_nm_of_width": 4.19, "per_area_of_the_cross_section_per_fOhm_m2": 0.573, "the_bulk's_per_fOhm_m2": 0.0333, "over_the_bulk's": 17.2, "quanta_with_the_chemical_potential_shifted_by_eV": {"-0.2": 3.38, "-0.1": 3.87, "+0.1": 4.19, "+0.2": 4.17}, "conductivity_over_the_bulk's_if_all_states_had_one_lifetime": 23.7}}, "density_of_states_at_the_chemical_potential_per_eV_and_atom_of_the_conductor": 0.336, "the_bulk's_density_of_states": 0.0335}}, "agreement_on_the_conductance_per_area": {"[100]": {"range_across_methods_as_percent_of_their_mean": 7, "it_is": "above the bulk's in every method"}, "[010]": {"range_across_methods_as_percent_of_their_mean": 9, "it_is": "above the bulk's in every method"}}, "inside_the_film": {"about": "In r²SCAN. The shares of the conductance along [100] weigh each state by its projections on the atoms' spheres, which favour d orbitals.", "layers": 4, "spacings_of_the_top_layers_in_the_bulk_and_here_A": [[0.949, 1.176], [1.901, 1.838], [0.949, 0.997]], "the_cover": {"atoms_per_nm2": 9.0, "height_over_the_conductor's_highest_atom_A": 1.06, "bonds_within_1.25_times_its_shortest_A": {"Ta": [1.97, 1.97]}, "percent_of_the_conductance": 5.6}, "percent_of_the_conductance_by_layer_from_the_top": [["Ta", 43.1], ["P", 3.7], ["Ta", 32.8], ["P", 14.8]]}, "structure_in_r²SCAN": {"repeat_A": [[3.3248, 0.0, 0.0], [0.0, 3.3248, 0.0]], "currents'_directions": {"[100]": [1.0, 0.0, 0.0], "[010]": [0.0, -1.0, 0.0]}, "atoms_A": [["P", 0.019, 1.67, 7.386], ["Ta", 1.681, 0.007, 8.383], ["P", 1.681, 1.67, 10.22], ["Ta", 0.019, 0.007, 11.397], ["O", 1.681, 0.007, 12.46]]}, "notes_on_the_results": {"doubts": ["Of the bare film. It has moments in r²SCAN, unlike the bulk in these runs. r²SCAN tends to overestimate a metal's moments, so they may be too large or spurious.", "Of the bare film. The methods differ by over half on the largest moment, which is part of their spread."]}, "run_times": ["r²SCAN relaxation of a bulk crystal, in VASP, 2 runs (4 atoms): 54 to 181 s each on 16 vCPUs (AMD EPYC, Intel Xeon).", "r²SCAN bands of a bulk crystal, in VASP (4 atoms): 4,726 s on 32 vCPUs (Intel Xeon).", "PBEsol relaxation of a bulk crystal, in VASP, 2 runs (4 atoms): 17 to 97 s each on 16 vCPUs (AMD EPYC).", "PBEsol bands of a bulk crystal, in VASP (4 atoms): 1,688 s on 32 vCPUs (Intel Xeon).", "RPBE relaxation of a bulk crystal, in VASP, 2 runs (4 atoms): 16 to 93 s each on 16 vCPUs (AMD EPYC, Intel Xeon).", "RPBE bands of a bulk crystal, in VASP (4 atoms): 1,651 s on 32 vCPUs (Intel Xeon).", "PBEsol bands with spin–orbit coupling of a bulk crystal, in VASP (4 atoms): 15,539 s on 32 vCPUs (Intel Xeon).", "PBEsol relaxation of a film, in VASP, 9 runs (4 to 5 atoms): 22 to 375 s each on 16 vCPUs (AMD EPYC, Intel Xeon).", "r²SCAN relaxation of a film, in VASP, 3 runs (4 to 5 atoms): 336 to 477 s each on 16 vCPUs (AMD EPYC).", "r²SCAN single point of a film, in VASP, 6 runs (4 to 5 atoms): 126 to 381 s each on 16 vCPUs (AMD EPYC).", "r²SCAN bands of a film, in VASP, 2 runs (4 to 5 atoms): 1,219 to 2,152 s each on 16 vCPUs (AMD EPYC, Intel Xeon).", "r²SCAN single point of a bulk crystal, in VASP (4 atoms): 94 s on 16 vCPUs (AMD EPYC).", "PBEsol bands of a film, in VASP, 2 runs (4 to 5 atoms): 399 to 515 s each on 16 vCPUs (AMD EPYC).", "PBEsol single point of a film, in VASP, 2 runs (4 atoms): 130 to 166 s each on 16 vCPUs (AMD EPYC).", "PBEsol single point of a bulk crystal, in VASP (4 atoms): 56 s on 16 vCPUs (Intel Xeon).", "RPBE bands of a film, in VASP, 2 runs (4 to 5 atoms): 407 to 661 s each on 16 vCPUs (AMD EPYC).", "RPBE single point of a film, in VASP, 2 runs (4 atoms): 105 to 134 s each on 16 vCPUs (AMD EPYC, Intel Xeon).", "RPBE single point of a bulk crystal, in VASP (4 atoms): 102 s on 16 vCPUs (AMD EPYC).", "r²SCAN relaxation of a molecule, in VASP, 2 runs (2 atoms): 24 to 63 s each on 16 vCPUs (AMD EPYC).", "r²SCAN single point of a molecule, in VASP (2 atoms): 34 s on 16 vCPUs (AMD EPYC).", "PBEsol relaxation of a molecule, in VASP, 2 runs (2 atoms): 14 to 30 s each on 16 vCPUs (AMD EPYC).", "PBEsol single point of a molecule, in VASP (2 atoms): 14 s on 16 vCPUs (AMD EPYC).", "RPBE relaxation of a molecule, in VASP, 2 runs (2 atoms): 17 to 28 s each on 16 vCPUs (AMD EPYC).", "RPBE single point of a molecule, in VASP (2 atoms): 13 s on 16 vCPUs (AMD EPYC).", "PBEsol bands with spin–orbit coupling of a film, in VASP (5 atoms): 2,235 s on 16 vCPUs (Intel Xeon)."]}